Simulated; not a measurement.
{"formula": "CrPd5S", "space_group": "P4/mmm", "property": "electric field gradients and quadrupole couplings", "method": {"name": "r²SCAN", "program": "dft", "known_error": "In our tests on 74 crystals, none a known magnet or with a U, 83 quadrupole couplings lay typically 10% from the measured ones, but small ones can be far off, and in four salts with nearly degenerate d orbitals Fe's Mössbauer splittings were mostly 1.6 to 3 times too large."}, "notes": ["The gradients are for atoms at rest. Vzz is the tensor's principal value of largest size. A coupling is the size of eQVzz/h, for the isotope's tabulated quadrupole moment Q (Stone, IAEA, INDC(NDS)-0833, 2021). A site's number counts its element's sites in the structure's order.", "The gradients are those of the magnetic state, whose order, uneven filling of the orbitals or slight distortion can give a site a gradient or an asymmetry that the structure's symmetry forbids. Where it makes a site's atoms differ, the largest is given. An NQR line leaves out the hyperfine field of that order, which would split it.", "The remaining notes are on the crystal's structure and ground state.", "r²SCAN can give a metal moments that are too large, or that the real one lacks, and can choose the wrong order."], "caution": "Some of these results are doubtful; see the notes after them.", "values": {"sites": {"Cr": {"Vzz_1e21_V_per_m2": -0.46, "asymmetry": 0.0, "isotope": "53Cr", "quadrupole_coupling_size_MHz": 1.67, "highest_NQR_line_MHz": 0.835}, "Pd1": {"Vzz_1e21_V_per_m2": null}, "Pd2": {"Vzz_1e21_V_per_m2": null}, "S": {"Vzz_1e21_V_per_m2": 1.48, "asymmetry": 0.0, "Vzz_axis": "along c", "isotope": "33S", "quadrupole_coupling_size_MHz": 2.48, "highest_NQR_line_MHz": 1.24}}}, "structure": {"cell": {"a": 3.93, "c": 6.879}, "sites": [["Cr", "1a", 0, 0, 0], ["Pd", "1c", 0.5, 0.5, 0], ["Pd", "4i", 0, 0.5, 0.2865], ["S", "1d", 0.5, 0.5, 0.5]], "relaxed_in": "r²SCAN", "starting_structure": "a calculated one from the Alexandria database"}, "ground_state": {"method": "r²SCAN", "program": "dft", "energy_above_hull_meV_per_atom": 86, "magnetic_order": "antiferromagnetic"}, "notes_on_the_results": {"notes": ["In 10²¹ V/m², Vzz comes out as −0.85 (asymmetry 0.00) at Pd1 and −2.75 (asymmetry 0.03) at Pd2. That isn't given as a value, since it's what is left of large parts that cancel, on which our codes have disagreed.", "At S, a coarser mesh of k-points changes the gradient by 7%.", "By Löwdin's projections, S's p orbital along the axis of Vzz holds 1.42 electrons, and the two across it 1.46 each on average. These counts move charge from anions to cations, so they compare only between sites with like neighbours, and to about 0.03 electron. In our tests an imbalance of under 0.2 electron followed the gradient poorly.", "At Cr, a coarser mesh of k-points may change the gradient by up to a quarter, or by 0.04 × 10²¹ V/m² where it is small."]}, "run_times": {"this_property": ["r²SCAN single point with electric field gradients, 2 runs (14 atoms, spin-polarised): 45 s (512 k-points) and 46 s (864 k-points) on 16 vCPUs (AMD EPYC).", "r²SCAN single point (14 atoms, 512 k-points, spin-polarised): 38 s on 16 vCPUs (AMD EPYC).", "Together these used 34 vCPU-minutes."]}}